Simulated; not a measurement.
{"formula": "Y2Pd4InAl", "space_group": "P-3m1", "property": "relaxed structure and formation energy", "method": {"name": "r²SCAN", "program": "dft", "known_error": "On alloys and other crystals with few anions or none in our tests, it missed measured formation enthalpies by 0.05 eV per atom and volumes by 1.5% on average. Its competing phases and elements may have used any of our builds. Put on one zero, their energies agreed within 0.13 meV per atom in nine of ten, but about one magnetic run in fifty ended in another state."}, "notes": ["A learned potential took the relaxation's first steps, and DFT finished it. No distortion of lower symmetry was looked for, except any that an order of spins or orbitals brings, so the crystal may be unstable against one.", "The hull is built from a list of measured and predicted phases of these elements, in the same method. Most of those were relaxed by a learned potential and then loosely by DFT, which in a few left the potential's cell as it was.", "In our tests the cohesive energies of 22 transition metals missed by 0.4 eV per atom on average, and a compound carries its elements' errors in proportion.", "The states at the Fermi level are averaged over about 0.1 eV.", "A label such as Pd1 counts that element's sites, in the structure's order.", "Our list of phases has no other structure of this formula, so none was compared."], "values": {"formation_energy_eV_per_atom": -0.903, "energy_above_hull_meV_per_atom": 33, "cohesive_energy_eV_per_atom": 4.73, "band_gap_eV": 0.0, "states_at_fermi_level_per_eV_per_atom": 0.54, "unenhanced_sommerfeld_coefficient_mJ_per_K2_per_mol_of_atoms": 1.28, "density_g_per_cm3": 7.94, "volume_Å3_per_atom": 19.49, "magnetic_order": "none", "dimensions_of_bonding": 3, "is_polar": false, "nearest_neighbours_Å": {"Pd–Al": 2.66, "Pd–In": 2.7, "Y–Pd": 2.93}, "neighbours": {"Y": "8 Pd at 2.93 to 3.12 Å, 3 Al at 3.41 Å and 3 In at 3.45 Å", "Pd1": "3 Al at 2.66 Å, 4 Pd (3 at 2.92 and 1 at 3.03 Å) and 4 Y (1 at 2.93 and 3 at 3.00 Å)", "Pd2": "3 In at 2.70 Å, 4 Y (3 at 2.97 and 1 at 3.12 Å) and 4 Pd (1 at 3.03 and 3 at 3.05 Å)", "In": "6 Pd at 2.70 Å and 6 Y at 3.45 Å", "Al": "6 Pd at 2.66 Å and 6 Y at 3.41 Å"}, "lowest_mixture_of_other_formulas": [{"formula": "YPd5Al2", "space_group": "I4/mmm", "share_of_atoms": 0.5, "formation_energy_eV_per_atom": -0.957, "structure_is_from": "the Materials Project"}, {"formula": "Y2Pd2In", "space_group": "P4/mbm", "share_of_atoms": 0.312, "formation_energy_eV_per_atom": -0.922, "structure_is_from": "the Materials Project"}, {"formula": "YPdIn", "space_group": "P-62m", "share_of_atoms": 0.188, "formation_energy_eV_per_atom": -0.903, "structure_is_from": "the Materials Project"}], "energy_above_that_mixture_meV_per_atom": 33}, "structure": {"cell": {"a": 4.455, "c": 9.07}, "sites": [["Y", "2d", "1/3", "2/3", 0.2537], ["Pd", "2d", "1/3", "2/3", 0.5762], ["Pd", "2d", "1/3", "2/3", 0.9101], ["In", "1a", 0, 0, 0], ["Al", "1b", 0, 0, 0.5]], "relaxed_in": "r²SCAN", "before_relaxation": {"source": "a calculated one from the Open Quantum Materials Database", "space_group": "P-3m1", "cell": {"a": 4.46, "c": 9.108}, "sites": [["Y", "2d", "1/3", "2/3", 0.2542], ["Pd", "2d", "1/3", "2/3", 0.5779], ["Pd", "2d", "1/3", "2/3", 0.9079], ["In", "1a", 0, 0, 0], ["Al", "1b", 0, 0, 0.5]]}}, "notes_on_the_results": {"notes": ["The formation energy is relative to hcp Y (ferromagnetic in r²SCAN, unlike the real metal; the moments lower that metal by about 40 meV per Y atom), fcc Pd (ferromagnetic in r²SCAN, unlike the real metal; the moments lower that metal by about 10 meV per Pd atom), tetragonal In and fcc Al.", "No lower state came from starting with parallel or opposed spins."]}, "run_times": {"relaxation_and_ground_state": ["The learned potential PET-MAD, first guess at the structure, which DFT may not use (8 atoms): 13 s on 4 vCPUs (AMD EPYC).", "r²SCAN single point, 8 runs (8 atoms): from 7 s (243 k-points, light settings) to 18 s (243 k-points, spin-polarised, light settings) on 4 vCPUs, summing to 94 s.", "r²SCAN single point, 4 runs (16 atoms, 128 k-points, spin-polarised, light settings): 8 to 17 s each on 16 vCPUs (AMD EPYC), summing to 50 s.", "r²SCAN relaxation (8 atoms, 300 k-points, 5 steps): 9 s on 16 vCPUs (AMD EPYC).", "r²SCAN single point with band energies (8 atoms, 375 k-points, bands at 208 k-points): 11 s on 16 vCPUs (AMD EPYC).", "Together these used 26 vCPU-minutes."]}}